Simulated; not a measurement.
{"series": "Loss of a proton from M(III) with 2 × sulfate, at a net charge of −1", "what_changes": "the element M", "about": "These values are gathered from the members' own records, and the series may have further members that aren't given here. A pair of members is compared in the methods that have both. The methods disagree on it if two put it in opposite orders, each by more than any stated margin, and it's otherwise too close to tell if one is within that margin. Signs are counted likewise. A percentage is null where the mean size is within the margin. Agreement between methods doesn't show that they're right.", "quantities": [{"quantity": "pKa, with 12 outer waters", "methods_and_checks": ["Single points in def2-TZVPD and SMD water, with any CCSD(T) in a local approximation (DLPNO) and near its basis limit, on B3LYP-D4's structures and vibrations of the lowest forms that a learned potential proposed, at 25 °C. Any CCSD(T) has ωB97M-V's outer waters. All methods share their arrangements, which scatter by about 6 kJ/mol a solute, so small differences between members may be chance. Against 183 pKa values of complexes and oxoacids that were measured, or follow from measured constants, ωB97M-V's values with 12 outer waters were 1.6 powers of ten off on average (26% of their mean size), with a mean error of −0.3. The other methods' average misses were: PBE0-D3(BJ) 2.2, r²SCAN-D4 2.6, CCSD(T) 2.1 (on 81). Between like-charged cases that differ only in the ion or the ligand, the 1548 changes were off by 55% of their measured mean size, and 90% of the 1221 of a power of ten or more had the right sign. Within one oxidation state, the 563 changes were off by 80% of their measured mean size, and 85% of the 362 of a power of ten or more had the right sign. The check of ωB97M-V, whose marks were 2 powers of ten, 50% and 85%, was missed. "], "members": [{"member": "Ru", "note": "[Ru(SO₄)₂(H₂O)₄]⁻ ⇌ [Ru(SO₄)₂(OH)(H₂O)₃]²⁻ + H⁺.", "ωB97M-V": 6.9, "PBE0-D3(BJ)": 5.9, "r²SCAN-D4": 6.0}, {"member": "Ce", "note": "[Ce(SO₄)₂(H₂O)₆]⁻ ⇌ [Ce(SO₄)₂(OH)(H₂O)₅]²⁻ + H⁺.", "ωB97M-V": 12.6, "PBE0-D3(BJ)": 10.8, "r²SCAN-D4": 11.3}], "agreement": {"margin": 0.5, "all methods": {"on_each_member's_sign": {"agree": 2, "disagree": 0}, "on_each_pair's_order": {"agree": 1, "disagree": 0}}, "PBE0-D3(BJ) against ωB97M-V": {"on_each_member's_sign": {"agree": 2, "disagree": 0}, "on_each_pair's_order": {"agree": 1, "disagree": 0}, "mean_difference": -1.4, "mean_absolute_difference_as_percent_of_the_mean_size": 14.4, "mean_absolute_difference_in_changes_between_members_as_percent_of_their_mean_size": 14.0}, "r²SCAN-D4 against ωB97M-V": {"on_each_member's_sign": {"agree": 2, "disagree": 0}, "on_each_pair's_order": {"agree": 1, "disagree": 0}, "mean_difference": -1.1, "mean_absolute_difference_as_percent_of_the_mean_size": 11.3, "mean_absolute_difference_in_changes_between_members_as_percent_of_their_mean_size": 7.0}}}, {"quantity": "pKa, with no outer waters", "methods_and_checks": ["Single points in def2-TZVPD and SMD water, with any CCSD(T) in a local approximation (DLPNO) and near its basis limit, on B3LYP-D4's structures and vibrations of the lowest forms that a learned potential proposed, at 25 °C. Each species' form was chosen by ωB97M-V, allowing for outer waters, and so needn't be its lowest without them, or in another method. Against 184 pKa values of complexes and oxoacids that were measured, or follow from measured constants, ωB97M-V's values with no outer waters were 3.7 powers of ten off on average (61% of their mean size), with a mean error of −1.6. The other methods' average misses were: PBE0-D3(BJ) 3.7, r²SCAN-D4 3.6, LC-ωPBE-D3(BJ) 3.8, CCSD(T) 4.3 (on 98). Between like-charged cases that differ only in the ion or the ligand, the 1583 changes were off by 91% of their measured mean size, and 87% of the 1256 of a power of ten or more had the right sign. Within one oxidation state, the 564 changes were off by 118% of their measured mean size, and 85% of the 363 of a power of ten or more had the right sign. The check of ωB97M-V, whose marks were 2 powers of ten, 50% and 85%, was missed. "], "members": [{"member": "Ru", "note": "[Ru(SO₄)₂(H₂O)₄]⁻ ⇌ [Ru(SO₄)₂(OH)(H₂O)₃]²⁻ + H⁺.", "ωB97M-V": 1.8, "PBE0-D3(BJ)": 4.8, "r²SCAN-D4": 3.6, "LC-ωPBE-D3(BJ)": 4.8}, {"member": "Ce", "note": "[Ce(SO₄)₂(H₂O)₆]⁻ ⇌ [Ce(SO₄)₂(OH)(H₂O)₅]²⁻ + H⁺.", "ωB97M-V": 13.6, "PBE0-D3(BJ)": 14.8, "r²SCAN-D4": 14.2, "LC-ωPBE-D3(BJ)": 15.8}], "agreement": {"margin": 0.5, "all methods": {"on_each_member's_sign": {"agree": 2, "disagree": 0}, "on_each_pair's_order": {"agree": 1, "disagree": 0}}, "PBE0-D3(BJ) against ωB97M-V": {"on_each_member's_sign": {"agree": 2, "disagree": 0}, "on_each_pair's_order": {"agree": 1, "disagree": 0}, "mean_difference": 2.1, "mean_absolute_difference_as_percent_of_the_mean_size": 27.3, "mean_absolute_difference_in_changes_between_members_as_percent_of_their_mean_size": 15.3}, "r²SCAN-D4 against ωB97M-V": {"on_each_member's_sign": {"agree": 2, "disagree": 0}, "on_each_pair's_order": {"agree": 1, "disagree": 0}, "mean_difference": 1.2, "mean_absolute_difference_as_percent_of_the_mean_size": 15.6, "mean_absolute_difference_in_changes_between_members_as_percent_of_their_mean_size": 10.2}, "LC-ωPBE-D3(BJ) against ωB97M-V": {"on_each_member's_sign": {"agree": 2, "disagree": 0}, "on_each_pair's_order": {"agree": 1, "disagree": 0}, "mean_difference": 2.6, "mean_absolute_difference_as_percent_of_the_mean_size": 33.8, "mean_absolute_difference_in_changes_between_members_as_percent_of_their_mean_size": 6.8}}}]}